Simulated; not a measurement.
{"formula": "Na2Ti3O7", "space_group": "P2_1/m", "property": "relaxed structure and ground state", "method": {"name": "r²SCANh", "program": "dft", "in_general": "The crystal is relaxed with density functional theory in a plane-wave PAW code, using r²SCANh, a hybrid of r²SCAN with a tenth of exact exchange, with spin. DFT starts from a learned potential's guess (PET-MAD or PET-OMat) where that lies near the starting structure, and from the starting structure too where the guess goes far. A few collinear magnetic orders are tried wherever a moment survives, and the relaxation keeps the starting symmetry unless such an order lowers it. All this is at 0 K, for perfectly ordered crystals, without zero-point energy, spin–orbit coupling, a Hubbard U or long-range dispersion forces. Here r²SCAN relaxes each crystal first and searches its magnetic orders. r²SCANh then relaxes it again on a coarser k-mesh, and its energy is corrected to the usual mesh by the change that r²SCAN shows between the two. That leaves an error of about 2 meV per atom in an insulator, and up to 20 in a metal. Where both functionals give a crystal no moments and a gap of over 0.15 eV, and r²SCAN shows that the coarser mesh displaces its structure, that is corrected in the same way."}, "structure": {"cell": {"a": 8.534, "b": 3.775, "c": 9.111, "beta": 101.73}, "sites": [["Na", "2e", -0.0014, 0.25, 0.1584], ["Na", "2e", 0.1806, 0.25, 0.5856], ["Ti", "2e", 0.5313, 0.25, 0.2802], ["Ti", "2e", 0.6471, 0.25, 0.9849], ["Ti", "2e", 0.7494, 0.25, 0.6762], ["O", "2e", 0.3039, 0.25, 0.3172], ["O", "2e", 0.4154, 0.25, 0.0438], ["O", "2e", 0.5155, 0.25, 0.7535], ["O", "2e", 0.6498, 0.25, 0.4623], ["O", "2e", 0.7184, 0.25, 0.1874], ["O", "2e", 0.8249, 0.25, 0.9087], ["O", "2e", 0.9439, 0.25, 0.6533]], "relaxed_in": "r²SCANh", "starting_structure": "a measured one from the Crystallography Open Database", "before_relaxation": {"space_group": "P2_1/m", "cell": {"a": 8.571, "b": 3.804, "c": 9.135, "beta": 101.57}, "sites": [["Na", "2e", 0.008, 0.25, 0.154], ["Na", "2e", 0.182, 0.25, 0.595], ["Ti", "2e", 0.5278, 0.25, 0.2806], ["Ti", "2e", 0.642, 0.25, 0.9811], ["Ti", "2e", 0.7467, 0.25, 0.673], ["O", "2e", 0.291, 0.25, 0.313], ["O", "2e", 0.405, 0.25, 0.031], ["O", "2e", 0.497, 0.25, 0.745], ["O", "2e", 0.64, 0.25, 0.473], ["O", "2e", 0.721, 0.25, 0.195], ["O", "2e", 0.814, 0.25, 0.885], ["O", "2e", 0.938, 0.25, 0.645]]}}, "values": {"volume_Å3_per_atom": 11.97, "density_g_per_cm3": 3.49, "band_gap_eV": 4.53, "least_direct_gap_eV": 4.54, "magnetic_order": "none"}, "measured": ["Measured at an unlisted temperature: a = 8.571 Å, b = 3.804 Å, c = 9.135 Å and β = 101.57° (Andersson and Wadsley, Acta Crystallographica 14, 1245, 1961; COD 2310331). The relaxed volume is 1.5% smaller. In the measured cell, the relaxed fractional coordinates put every atom within 0.22 Å of its measured place."], "notes_on_the_results": {"notes": ["Relaxed Na₂Ti₃O₇: space group P2_1/m, 24 atoms in the primitive cell, 11.97 Å³ per atom, 3.49 g/cm³", "Neighbours: Na1 has 7 O at 2.45 to 2.71 Å. Na2 has 9 O (3 at 2.23 to 2.47 and 6 at 2.80 to 2.95 Å). Ti1 and Ti2 have 6 O at 1.76 to 2.18 Å [TiO₆ octahedron, uneven bonds, angles 78 to 105°]. Ti3 has 6 O (1 at 1.71 and 5 at 1.95 to 2.25 Å) [TiO₆ octahedron, uneven bonds, angles 76 to 104°]. O1 has 3 Ti (2 at 1.95 and 1 at 2.04 Å) and 2 Na at 2.71 and 2.85 Å. O2 has 4 Ti (2 at 1.96, 1 at 2.15 and 1 at 2.18 Å). O3 has 4 Ti (2 at 1.94, 1 at 2.18 and 1 at 2.25 Å, the nearest two 153° apart). O4 has 2 Ti at 1.76 and 1.96 Å (171° apart) and 2 Na at 2.47 Å. O5 has 2 Ti at 1.82 and 1.95 Å (108° apart) and 3 Na (1 at 2.46 and 2 at 2.80 Å). O6 has 2 Ti at 1.79 and 2.09 Å (106° apart) and 3 Na (1 at 2.45 and 2 at 2.56 Å). O7 has 1 Ti at 1.71 Å and 5 Na (1 at 2.23, 2 at 2.53 and 2 at 2.91 Å). The shortest Na–Ti distance is 3.02 Å, Ti–Ti 3.05 Å and Na–Na 3.45 Å.", "DFT ends in this structure both from the starting structure and from a learned potential's guess.", "Formation energy: −3.049 eV per atom, from bcc Na (space group Im-3m), hcp Ti (space group P6_3/mmc) and O₂ molecules.", "Magnetism: no moments.", "r²SCAN had relaxed the crystal to 12.06 Å³ per atom.", "Band gap (r²SCANh): 4.53 eV, indirect, from Γ to the zone-boundary point k = (0, 0, 0.5). The least direct gap is 4.54 eV, at Γ. On this structure r²SCAN's gap is 3.61 eV, and its least direct gap is 3.63 eV. Here k is in the reciprocal axes of the conventional cell."]}, "run_times": {"this_calculation": ["The learned potential PET-MAD, first guess at the structure, which DFT may not use (24 atoms): 17 s on 4 vCPUs (Intel Xeon).", "r²SCAN single point, 4 runs (24 atoms): from 4 s (12 k-points) to 60 s (36 k-points, spin-polarised) on 4 vCPUs, summing to 2.2 min.", "r²SCAN single point (24 atoms, 150 k-points): 17 s on 16 vCPUs (Intel Xeon).", "r²SCAN relaxation, 2 runs (24 atoms): 36 s (36 k-points, 7 steps) and 47 s (30 k-points, 9 steps) on 16 vCPUs.", "r²SCANh relaxation (24 atoms, 12 k-points, 4 steps): 79 s on 16 vCPUs (AMD EPYC).", "r²SCAN single point with band energies, 2 runs (24 atoms, 36 k-points): 11 s (bands at 37 k-points) and 21 s (bands at 93 k-points) on 16 vCPUs.", "r²SCANh single point with band energies (24 atoms, 30 k-points, bands at 1 k-point): 52 s on 16 vCPUs (AMD EPYC).", "Together these used 80 vCPU-minutes."]}}